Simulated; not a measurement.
{"formula": "HgIn2S4", "space_group": "Fd-3m", "property": "relaxed structure and ground state", "method": {"name": "optB88-vdW", "program": "VASP 6.6.1", "in_general": "The crystal is relaxed with density functional theory in VASP, a plane-wave PAW code, using optB88-vdW, a nonlocal van der Waals functional, with spin. DFT starts from a learned potential's guess (PET-MAD or PET-OMat) where that lies near the starting structure, and from the starting structure too where the guess goes far. A few collinear magnetic orders are tried wherever a moment survives, and the relaxation keeps the starting symmetry unless such an order lowers it. All this is at 0 K, for perfectly ordered crystals, without zero-point energy, spin–orbit coupling or a Hubbard U. VASP gives the energies, forces and stresses, and our own optimiser moves the atoms and the cell, with the stress corrected for the finite cutoff."}, "structure": {"origin_choice": 2, "cell": {"a": 11.032}, "sites": [["Hg", "8a", 0.125, 0.125, 0.125], ["In", "16d", 0.5, 0.5, 0.5], ["S", "32e", 0.2602, 0.2602, 0.2602]], "relaxed_in": "optB88-vdW", "starting_structure": "a measured one from the Crystallography Open Database", "before_relaxation": {"space_group": "Fd-3m", "origin_choice": 2, "cell": {"a": 10.812}, "sites": [["Hg", "8a", 0.125, 0.125, 0.125], ["In", "16d", 0.5, 0.5, 0.5], ["S", "32e", 0.263, 0.263, 0.263]]}}, "values": {"volume_Å3_per_atom": 23.97, "density_g_per_cm3": 5.53, "formation_energy_eV_per_atom": -0.51, "band_gap_eV": 0.23, "least_direct_gap_eV": 0.46, "magnetic_order": "none"}, "measured": ["Measured at an unlisted temperature: a = 10.812 Å (Hahn and Klingler, Zeitschrift für anorganische und allgemeine Chemie, 1950; COD 9012324). The relaxed volume is 6.2% larger. In the measured cell, the relaxed fractional coordinates put every atom within 0.06 Å of its measured place."], "notes_on_the_results": {"notes": ["Relaxed HgIn₂S₄: space group Fd-3m, 14 atoms in the primitive cell, 23.97 Å³ per atom, 5.53 g/cm³", "Neighbours: Hg has 4 S at 2.58 Å [HgS₄ tetrahedron]. In has 6 S at 2.65 Å [InS₆ octahedron, angles 85 to 95°]. S has 1 Hg at 2.58 Å and 3 In at 2.65 Å. The shortest In–In distance is 3.90 Å.", "Formation energy: −0.510 eV per atom, from β-Hg (space group I4/mmm; optB88-vdW puts this form 26 meV per atom lower than α-Hg), tetragonal In (space group I4/mmm) and orthorhombic S₈ (space group Fddd).", "Magnetism: no moments survive from a start with parallel spins.", "Band gap (optB88-vdW): 0.23 eV, indirect, from a point near k = (0.56, 0.56, 0) to Γ. The least direct gap is 0.46 eV, at Γ. Here k is in the reciprocal axes of the conventional cell."]}, "run_times": {"this_calculation": ["VASP, optB88-vdW single point, 2 runs (14 atoms): 48 s (16 k-points, spin-polarised, light settings) and 2.1 min (4×4×4 k-mesh) on 16 vCPUs (AMD EPYC).", "The learned potential PET-OMat, finite-difference Hessian to precondition DFT's relaxation (14 atoms): 10 s on 4 vCPUs (AMD EPYC).", "VASP, optB88-vdW relaxation (14 atoms, 3×3×3 k-mesh, 3 steps): 3.0 min on 16 vCPUs (Intel Xeon).", "VASP, optB88-vdW single point with band energies (14 atoms, 4×4×4 k-mesh, bands at 42 k-points): 4.5 min on 16 vCPUs (AMD EPYC).", "Together these used 2.8 vCPU-hours."]}}